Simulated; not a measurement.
{"formula": "Ir2ZnB", "space_group": "P6_3/mmc", "property": "relaxed structure and formation energy", "method": {"name": "r²SCAN", "program": "our DFT code", "known_error": "On alloys and other crystals with few anions or none in our tests, it missed measured formation enthalpies by 0.05 eV per atom and volumes by 1.5% on average. Its competing phases and elements may have used any of our builds. Put on one zero, their energies agreed within 0.13 meV per atom in nine of ten, but about one magnetic run in fifty ended in another state."}, "notes": ["A learned potential took the relaxation's first steps, and DFT finished it. No distortion of lower symmetry was looked for, except any that an order of spins or orbitals brings, so the crystal may be unstable against one.", "The values with spin–orbit coupling rest on a further run, with no atom moved. All the others leave it out. In our tests on six compounds, our DFT code and VASP differed by 0.01 eV per atom on average in the coupling's effect on the formation energy.", "The hull is built from a list of measured and predicted phases of these elements, in the same method. Most of those were relaxed by a learned potential and then loosely by DFT, which in a few left the potential's cell as it was.", "In our tests the cohesive energies of 22 transition metals missed by 0.4 eV per atom on average, and a compound carries its elements' errors in proportion.", "The states at the Fermi level are averaged over about 0.1 eV.", "The formation energy is relative to fcc Ir, hcp Zn and α-rhombohedral B."], "values": {"formation_energy_eV_per_atom": -0.289, "energy_above_hull_meV_per_atom": 23, "cohesive_energy_eV_per_atom": 5.77, "band_gap_eV": 0.0, "states_at_fermi_level_per_eV_per_atom": 0.34, "unenhanced_sommerfeld_coefficient_mJ_per_K2_per_mol_of_atoms": 0.81, "density_g_per_cm3": 15.6, "volume_Å3_per_atom": 12.26, "magnetic_order": "none", "formation_energy_with_spin_orbit_eV_per_atom": -0.27, "band_gap_with_spin_orbit_eV": 0.0, "states_at_fermi_level_with_spin_orbit_per_eV_per_atom": 0.35, "dimensions_of_bonding": 3, "is_polar": false, "nearest_neighbours_Å": {"Ir–B": 2.18, "Ir–Zn": 2.7}, "neighbours": {"Ir": "3 B at 2.18 Å, 3 Zn at 2.70 Å and 7 Ir (6 at 2.79 and 1 at 2.92 Å)", "Zn": "6 Ir at 2.70 Å and 6 Zn at 2.79 Å [cuboctahedron]", "B": "6 Ir at 2.18 Å [BIr₆ trigonal prism]"}, "lowest_mixture_of_other_formulas": [{"formula": "Ir11Zn6B5", "space_group": "Pmm2", "share_of_atoms": 0.75, "formation_energy_eV_per_atom": -0.313, "structure_is_from": "the Materials Project"}, {"formula": "Ir9Zn3B5", "space_group": "P-62m", "share_of_atoms": 0.193, "formation_energy_eV_per_atom": -0.297, "structure_is_from": "our own calculations"}, {"formula": "Ir2ZnB2", "space_group": "I4/mmm", "share_of_atoms": 0.057, "formation_energy_eV_per_atom": -0.353, "structure_is_from": "the Materials Project"}], "energy_above_that_mixture_meV_per_atom": 23}, "structure": {"cell": {"a": 2.793, "c": 14.513}, "sites": [["Ir", "4f", "1/3", "2/3", 0.1492], ["Zn", "2a", 0, 0, 0], ["B", "2b", 0, 0, 0.25]], "relaxed_in": "r²SCAN", "before_relaxation": {"source": "a calculated one from the Open Quantum Materials Database", "space_group": "P6_3/mmc", "cell": {"a": 2.814, "c": 14.647}, "sites": [["Ir", "4f", "1/3", "2/3", 0.1495], ["Zn", "2a", 0, 0, 0], ["B", "2b", 0, 0, 0.25]]}}, "notes_on_the_results": {"notes": ["Another structure of this formula, one from Alexandria in space group Cmcm, lies 17 meV per atom below the crystal. That structure has a formation energy of −0.306 eV per atom and 12.1 Å³ per atom, and is listed with 8 atoms in its primitive cell. On its own mesh of k-points, that structure's gap is zero in r²SCAN.", "The relaxed crystal is itself among the listed phases, one from OQMD.", "No lower state came from starting with parallel spins."]}, "run_times": {"relaxation_and_ground_state": ["The learned potential PET-MAD, first guess at the structure, which DFT may not use (8 atoms): 9 s on 4 vCPUs (Intel Xeon).", "Our DFT code, r²SCAN single point, 5 runs (8 atoms): from 6 s (507 k-points, light settings) to 13 s (1,296 k-points) on 4 vCPUs (AMD EPYC), summing to 49 s.", "Our DFT code, r²SCAN relaxation (8 atoms, 507 k-points, 6 steps): 12 s on 4 vCPUs (AMD EPYC).", "Our DFT code, r²SCAN relaxation (8 atoms, 1,296 k-points, 4 steps): 9 s on 16 vCPUs (AMD EPYC).", "Our DFT code, r²SCAN single point with band energies (8 atoms, 588 k-points, bands at 192 k-points): 14 s on 4 vCPUs (AMD EPYC).", "Our DFT code, r²SCAN single point with density of states (8 atoms, 242 k-points, 1,936-point k-mesh for the density of states): 8 s on 4 vCPUs (AMD EPYC).", "Our DFT code, r²SCAN+SOC single point with density of states (8 atoms, 242 k-points, 1,936-point k-mesh for the density of states): 16 s on 16 vCPUs (AMD EPYC).", "Together these used 13 vCPU-minutes."]}}